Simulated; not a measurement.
{"formula": "Ba3Nb5O15", "space_group": "P4/mbm", "property": "vacancy", "of": {"defect": "Ba vacancy", "site": ["Ba", "2a", 0, 0, 0], "charge": 0}, "method": {"name": "r²SCAN supercell, relaxed in a fixed cell", "program": "dft", "known_error": "In 25 pure metals the vacancy's energy was 0.3 eV from the measured one on average and up to 1.1 eV off; no alloy or metallic compound was checked, and of magnetic compounds only two oxides, whose O vacancies were 0.3 and 0.9 eV too high."}, "notes": ["It is in a supercell of 138 atoms that repeats every 12.0 Å.", "In the compound the chemical potential of Ba is at most its element's, and wherever it is lower, the vacancy costs less by as much.", "An element's sites are numbered in the order in which the structure lists them."], "caution": "The crystal's structure or ground state is in some doubt; see the notes after the results.", "structure": {"cell": {"a": 12.642, "c": 3.987}, "sites": [["Ba", "2a", 0, 0, 0], ["Ba", "4g", 0.1688, 0.6688, 0], ["Nb", "2c", 0, 0.5, 0.5], ["Nb", "8j", 0.0772, 0.2132, 0.5], ["O", "2d", 0, 0.5, 0], ["O", "4h", 0.2804, 0.7804, 0.5], ["O", "8i", 0.0779, 0.2087, 0], ["O", "8j", 0.0071, 0.6565, 0.5], ["O", "8j", 0.0686, 0.86, 0.5]], "relaxed_in": "r²SCAN", "starting_structure": "a calculated one from the Materials Project"}, "values": {"formation_energy_with_its_atom_put_in_its_element_eV": 4.28, "the_same_with_no_atom_moved_eV": 5.41, "element_as": "bcc Ba (space group Im-3m)", "change_of_net_moment_muB": 0.0}, "ground_state": {"method": "r²SCAN", "program": "dft", "energy_above_hull_meV_per_atom": 1, "magnetic_order": "none"}, "notes_on_the_results": {"notes": ["Of the sites that DFT relaxed, the cheapest is Ba1.", "Relaxing moves the nearest atoms: 12 O by 0.05 Å outwards on average.", "A learned potential (PET-OMat) gave DFT its first guesses. It finds the crystal itself ready to distort, which may be its own error, so it didn't look for other minima, and one may be lower. Also relaxed: Ba2, 0.22 eV higher (its largest move is O's 0.15 Å). That comparison is only on the relaxation's coarser k-points.", "The remaining notes are on the crystal's structure and ground state.", "The ground state's Fermi level lies about 0.5 eV above a gap of about 2.3 eV, with 2 electrons between them for every 46 atoms. A functional without exact exchange, or a high symmetry, can spread out a carrier that the real crystal traps."]}, "run_times": {"this_property": ["Choice of a supercell: 1 s on 16 vCPUs (AMD EPYC).", "The learned potential PET-OMat, relaxations of a supercell with a vacancy (137 atoms, 2 defect positions): 1.9 min on 16 vCPUs (Intel Xeon).", "r²SCAN relaxation in a fixed cell, 3 runs (3×3×3 k-mesh): from 80 s to 5.1 min (both of those: 137 atoms, 6 steps) on 16 vCPUs (AMD EPYC), summing to 7.9 min.", "r²SCAN single point, 9 runs: from 19 s (46 atoms, 81 k-points) to 4.8 min (137 atoms, 3×3×3 k-mesh, spin-polarised) on 16 vCPUs (AMD EPYC), summing to 21 min.", "Together these used 8.2 vCPU-hours.", "Its runs, timed or not, include those on the perfect crystal, but not any shared ones behind its element's energy."]}}